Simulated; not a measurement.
{"formula": "ZnSiN2", "space_group": "Pna2_1", "property": "Bader charges", "method": {"name": "r²SCAN, with Bader's analysis of the density", "program": "our DFT code", "known_error": "In our tests on over 100 crystals, our DFT code's and VASP's mean charges of an element differed by 0.01 e in the median, and by about 0.3 e at most, in perchlorates, where our DFT code's match a calculation with all the electrons."}, "notes": ["A Bader charge is not an oxidation state: in a salt it's usually smaller, and in an alloy it also counts how the atoms share the space.", "Our own script averages the atoms' charges, and gives any maximum of the density on a bond between two like atoms of a non-metal or metalloid to those atoms.", "The remaining notes are on the crystal's structure and ground state.", "The gap in r²SCAN is typically 20 to 30% too narrow, by our tests."], "values": {"mean_charges_e": {"Zn": 1.14, "Si": 3.18, "N": -2.16}, "mean_basin_volumes_Å3": {"Zn": 10.1, "Si": 3.2, "N": 13.9}}, "structure": {"cell": {"a": 5.235, "b": 6.254, "c": 5.022}, "sites": [["Zn", "4a", 0.0837, 0.1245, 0], ["Si", "4a", 0.0727, 0.6251, 0.0009], ["N", "4a", 0.0555, 0.5988, 0.3468], ["N", "4a", 0.1077, 0.1519, 0.4055]], "relaxed_in": "r²SCAN", "starting_structure": "a calculated one from the Materials Project"}, "ground_state": {"method": "r²SCAN", "program": "our DFT code", "energy_above_hull_meV_per_atom": 0, "magnetic_order": "none"}, "run_times": {"this_property": ["Our DFT code, r²SCAN single point with Bader charges (16 atoms, 240 k-points): 21 s on 4 vCPUs (AMD EPYC)."]}}